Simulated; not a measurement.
{"formula": "NaCuS2", "space_group": "Pnnm", "property": "effective masses", "method": {"name": "r²SCAN without spin–orbit coupling or phonons, as the bare bands' conductivity masses, averaged over each edge's carriers at 300 K", "program": "The DFT code and BoltzTraP2 26.3.1", "known_error": "In our tests against HSE06 with spin–orbit coupling, r²SCAN's mean masses were 8% off for the electrons of 12 semiconductors and 13% off for the holes of nine, which were mostly too light."}, "notes": ["A carrier's mass is the harmonic mean over directions.", "The distance to the next band is the least at one k-point, among the states within 0.1 eV of the edge.", "Coordinates of k are in the reciprocal axes of the conventional cell.", "The remaining notes are on the crystal's structure and ground state.", "r²SCAN puts Cu's and Ag's filled d levels too high, so such a compound's gap is typically 0.6 to 1.1 eV too narrow, and can close."], "values": {"electron_mass_mₑ": 0.85, "electron_masses_by_direction_mₑ": {"along c": 0.35, "along a": 2.5, "along b": 3.6}, "electron_density_of_states_mass_mₑ": 4.6, "effective_density_of_conduction_states_at_300_K_per_cm3": 2.5e+20, "conduction_bottom_at": "near k = (0.37, 0.03, 0.22)", "distance_to_the_next_conduction_band_eV": 0.0, "hole_mass_mₑ": 2.4, "hole_masses_by_direction_mₑ": {"along b": 2.0, "along c": 2.6, "along a": 2.7}, "hole_density_of_states_mass_mₑ": 4.7, "effective_density_of_valence_states_at_300_K_per_cm3": 2.5e+20, "valence_top_at": "Γ", "distance_to_the_next_valence_band_eV": 0.0}, "structure": {"cell": {"a": 6.561, "b": 7.166, "c": 3.35}, "sites": [["Na", "2a", 0, 0, 0], ["Cu", "2d", 0, 0.5, 0.5], ["S", "4g", 0.1666, 0.3673, 0]], "relaxed_in": "r²SCAN", "starting_structure": "a calculated one from the Alexandria database"}, "ground_state": {"method": "r²SCAN", "program": "dft", "energy_above_hull_meV_per_atom": 33, "magnetic_order": "none"}, "run_times": {"this_property": ["r²SCAN single point with band energies, 3 runs (8 atoms, 60 k-points): from 8 s (bands at 1 k-point) to 10 s (bands at 19 k-points) on 4 vCPUs (Intel Xeon), summing to 27 s.", "r²SCAN single point with band energies, 4 runs (8 atoms, 60 k-points): from 5 s (bands at 260 k-points) to 7 s (bands at 320 k-points) on 16 vCPUs, summing to 24 s.", "BoltzTraP2, band interpolation and Boltzmann transport (8 atoms, 6 bands, 596 irreducible k-points): 27 s on 4 vCPUs (AMD EPYC).", "Together these used 10 vCPU-minutes."]}}